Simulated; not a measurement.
{"series": "Responses to fields and strains: ZnO with n Li on cation sites and n Sc on cation sites, in a cell of 48 formula units, stress-free", "what_changes": "the number n", "about": "These values are gathered from the members' own records, and the series may have further members that aren't given here. A pair of members is compared in the methods that have both. The methods disagree on it if two put it in opposite orders, each by more than any stated margin, and it's otherwise too close to tell if one is within that margin. Signs are counted likewise. A percentage is null where the mean size is within the margin. Agreement between methods doesn't show that they're right.", "quantities": [{"quantity": "the wurtzite phase's static permittivity along c", "methods_and_checks": ["DFT, for one domain at 0 K, from structures that the learned potential PET-MAD proposed. Each functional has its own relaxations. Against measurements, the static permittivity of stress-free cells in r²SCAN+rVV10 had errors of +12 to +18% (2 values) in ZnO and its alloys."], "members": [{"member": "n = 0 (Zn48O48)", "r²SCAN+rVV10": 9.52, "r²SCAN": 9.65, "PBEsol": 10.86, "LDA": 10.11, "HSE06": 9.04}, {"member": "n = 2 (Zn44Li2Sc2O48)", "r²SCAN+rVV10": 9.65, "r²SCAN": 9.78, "PBEsol": 10.71, "LDA": 10.04, "HSE06": 9.31}, {"member": "n = 4 (Zn40Li4Sc4O48)", "r²SCAN+rVV10": 11.11, "r²SCAN": 11.13, "PBEsol": 11.94, "LDA": 11.31, "HSE06": 10.49}, {"member": "n = 8 (Zn32Li8Sc8O48)", "r²SCAN+rVV10": 13.44, "r²SCAN": 13.8, "PBEsol": 14.94, "LDA": 13.8, "HSE06": 13.69}, {"member": "n = 12 (Zn24Li12Sc12O48)", "r²SCAN+rVV10": 18.64, "r²SCAN": 15.95, "PBEsol": 16.85, "LDA": 16.34, "HSE06": 15.41}], "agreement": {"margin": 0.05, "all methods": {"on_each_member's_sign": {"agree": 5, "disagree": 0}, "on_each_pair's_order": {"agree": 9, "disagree": 1}}, "r²SCAN against r²SCAN+rVV10": {"on_each_member's_sign": {"agree": 5, "disagree": 0}, "on_each_pair's_order": {"agree": 10, "disagree": 0}, "mean_difference": -0.41, "mean_absolute_difference_as_percent_of_the_mean_size": 5.3, "mean_absolute_difference_in_changes_between_members_as_percent_of_their_mean_size": 28.2}, "PBEsol against r²SCAN+rVV10": {"on_each_member's_sign": {"agree": 5, "disagree": 0}, "on_each_pair's_order": {"agree": 9, "disagree": 1}, "mean_difference": 0.588, "mean_absolute_difference_as_percent_of_the_mean_size": 10.5, "mean_absolute_difference_in_changes_between_members_as_percent_of_their_mean_size": 32.2}, "LDA against r²SCAN+rVV10": {"on_each_member's_sign": {"agree": 5, "disagree": 0}, "on_each_pair's_order": {"agree": 9, "disagree": 1}, "mean_difference": -0.152, "mean_absolute_difference_as_percent_of_the_mean_size": 6.2, "mean_absolute_difference_in_changes_between_members_as_percent_of_their_mean_size": 27.1}, "HSE06 against r²SCAN+rVV10": {"on_each_member's_sign": {"agree": 5, "disagree": 0}, "on_each_pair's_order": {"agree": 10, "disagree": 0}, "mean_difference": -0.884, "mean_absolute_difference_as_percent_of_the_mean_size": 7.9, "mean_absolute_difference_in_changes_between_members_as_percent_of_their_mean_size": 32.9}}}, {"quantity": "the wurtzite phase's e33, in C/m²", "methods_and_checks": ["DFT, for one domain at 0 K, from structures that the learned potential PET-MAD proposed. Each functional has its own relaxations. Against measurements, the constants e of stress-free cells in r²SCAN+rVV10 had errors of +9 to +43% (3 values) in ZnO and its alloys."], "members": [{"member": "n = 0 (Zn48O48)", "r²SCAN+rVV10": 1.33, "r²SCAN": 1.26, "PBEsol": 1.25, "LDA": 1.32, "HSE06": 1.16}, {"member": "n = 2 (Zn44Li2Sc2O48)", "r²SCAN+rVV10": 1.41, "r²SCAN": 1.33, "PBEsol": 1.3, "LDA": 1.37, "HSE06": 1.23}, {"member": "n = 4 (Zn40Li4Sc4O48)", "r²SCAN+rVV10": 1.4, "r²SCAN": 1.28, "PBEsol": 1.2, "LDA": 1.3, "HSE06": 1.17}, {"member": "n = 8 (Zn32Li8Sc8O48)", "r²SCAN+rVV10": 2.29, "r²SCAN": 2.28, "PBEsol": 2.34, "LDA": 2.27, "HSE06": 2.3}, {"member": "n = 12 (Zn24Li12Sc12O48)", "r²SCAN+rVV10": 3.37, "r²SCAN": 2.75, "PBEsol": 2.71, "LDA": 2.92, "HSE06": 2.61}], "agreement": {"margin": 0.015, "all methods": {"on_each_member's_sign": {"agree": 5, "disagree": 0}, "on_each_pair's_order": {"agree": 8, "disagree": 1, "too_close_to_tell": 1}}, "r²SCAN against r²SCAN+rVV10": {"on_each_member's_sign": {"agree": 5, "disagree": 0}, "on_each_pair's_order": {"agree": 9, "disagree": 0, "too_close_to_tell": 1}, "mean_difference": -0.18, "mean_absolute_difference_as_percent_of_the_mean_size": 9.2, "mean_absolute_difference_in_changes_between_members_as_percent_of_their_mean_size": 25.6}, "PBEsol against r²SCAN+rVV10": {"on_each_member's_sign": {"agree": 5, "disagree": 0}, "on_each_pair's_order": {"agree": 8, "disagree": 1, "too_close_to_tell": 1}, "mean_difference": -0.2, "mean_absolute_difference_as_percent_of_the_mean_size": 11.2, "mean_absolute_difference_in_changes_between_members_as_percent_of_their_mean_size": 31.0}, "LDA against r²SCAN+rVV10": {"on_each_member's_sign": {"agree": 5, "disagree": 0}, "on_each_pair's_order": {"agree": 8, "disagree": 1, "too_close_to_tell": 1}, "mean_difference": -0.124, "mean_absolute_difference_as_percent_of_the_mean_size": 6.3, "mean_absolute_difference_in_changes_between_members_as_percent_of_their_mean_size": 19.3}, "HSE06 against r²SCAN+rVV10": {"on_each_member's_sign": {"agree": 5, "disagree": 0}, "on_each_pair's_order": {"agree": 8, "disagree": 0, "too_close_to_tell": 2}, "mean_difference": -0.266, "mean_absolute_difference_as_percent_of_the_mean_size": 13.8, "mean_absolute_difference_in_changes_between_members_as_percent_of_their_mean_size": 32.2}}}, {"quantity": "the wurtzite phase's d33 with its plane clamped, in pm/V", "methods_and_checks": ["DFT, for one domain at 0 K, from structures that the learned potential PET-MAD proposed. Each functional has its own relaxations. Against measurements, the constants d of stress-free cells in r²SCAN+rVV10 had errors of +71 to +122% (2 values) in ZnO and its alloys."], "members": [{"member": "n = 0 (Zn48O48)", "r²SCAN+rVV10": 5.95, "r²SCAN": 5.71, "PBEsol": 5.75, "LDA": 5.51, "HSE06": 5.3}, {"member": "n = 2 (Zn44Li2Sc2O48)", "r²SCAN+rVV10": 7.08, "r²SCAN": 6.71, "PBEsol": 6.61, "LDA": 6.4, "HSE06": 6.2}, {"member": "n = 4 (Zn40Li4Sc4O48)", "r²SCAN+rVV10": 9.07, "r²SCAN": 8.19, "PBEsol": 7.74, "LDA": 7.77, "HSE06": 7.33}, {"member": "n = 8 (Zn32Li8Sc8O48)", "r²SCAN+rVV10": 17.78, "r²SCAN": 18.59, "PBEsol": 20.08, "LDA": 16.52, "HSE06": 21.19}, {"member": "n = 12 (Zn24Li12Sc12O48)", "note": "Its own record lists a doubt. The wurtzite phase's softest strain has a modulus of 2 GPa in r²SCAN+rVV10, 20 GPa in r²SCAN, 21 GPa in PBEsol, 16 GPa in LDA and 25 GPa in HSE06, so the constants d that involve it are uncertain.", "r²SCAN+rVV10": 39.01, "r²SCAN": 27.28, "PBEsol": 27.14, "LDA": 27.47, "HSE06": 26.06}], "agreement": {"margin": 0.05, "all methods": {"on_each_member's_sign": {"agree": 5, "disagree": 0}, "on_each_pair's_order": {"agree": 10, "disagree": 0}}, "r²SCAN against r²SCAN+rVV10": {"on_each_member's_sign": {"agree": 5, "disagree": 0}, "on_each_pair's_order": {"agree": 10, "disagree": 0}, "mean_difference": -2.48, "mean_absolute_difference_as_percent_of_the_mean_size": 17.8, "mean_absolute_difference_in_changes_between_members_as_percent_of_their_mean_size": 33.5}, "PBEsol against r²SCAN+rVV10": {"on_each_member's_sign": {"agree": 5, "disagree": 0}, "on_each_pair's_order": {"agree": 10, "disagree": 0}, "mean_difference": -2.31, "mean_absolute_difference_as_percent_of_the_mean_size": 20.5, "mean_absolute_difference_in_changes_between_members_as_percent_of_their_mean_size": 38.4}, "LDA against r²SCAN+rVV10": {"on_each_member's_sign": {"agree": 5, "disagree": 0}, "on_each_pair's_order": {"agree": 10, "disagree": 0}, "mean_difference": -3.04, "mean_absolute_difference_as_percent_of_the_mean_size": 19.3, "mean_absolute_difference_in_changes_between_members_as_percent_of_their_mean_size": 29.7}, "HSE06 against r²SCAN+rVV10": {"on_each_member's_sign": {"agree": 5, "disagree": 0}, "on_each_pair's_order": {"agree": 10, "disagree": 0}, "mean_difference": -2.56, "mean_absolute_difference_as_percent_of_the_mean_size": 24.9, "mean_absolute_difference_in_changes_between_members_as_percent_of_their_mean_size": 44.0}}}, {"quantity": "the wurtzite phase's thickness coupling kt², in %", "methods_and_checks": ["DFT, for one domain at 0 K, from structures that the learned potential PET-MAD proposed. Each functional has its own relaxations. This quantity wasn't checked against measurements in ZnO."], "members": [{"member": "n = 0 (Zn48O48)", "r²SCAN+rVV10": 8.6, "r²SCAN": 7.8, "PBEsol": 6.9, "LDA": 7.5, "HSE06": 7.1}, {"member": "n = 2 (Zn44Li2Sc2O48)", "r²SCAN+rVV10": 10.5, "r²SCAN": 9.4, "PBEsol": 8.3, "LDA": 9.0, "HSE06": 8.5}, {"member": "n = 4 (Zn40Li4Sc4O48)", "r²SCAN+rVV10": 11.4, "r²SCAN": 9.6, "PBEsol": 8.1, "LDA": 9.2, "HSE06": 8.4}, {"member": "n = 8 (Zn32Li8Sc8O48)", "r²SCAN+rVV10": 25.5, "r²SCAN": 25.8, "PBEsol": 26.2, "LDA": 23.5, "HSE06": 28.7}, {"member": "n = 12 (Zn24Li12Sc12O48)", "r²SCAN+rVV10": 44.3, "r²SCAN": 34.7, "PBEsol": 33.0, "LDA": 35.7, "HSE06": 33.2}], "agreement": {"margin": 0.15, "all methods": {"on_each_member's_sign": {"agree": 5, "disagree": 0}, "on_each_pair's_order": {"agree": 9, "disagree": 1}}, "r²SCAN against r²SCAN+rVV10": {"on_each_member's_sign": {"agree": 5, "disagree": 0}, "on_each_pair's_order": {"agree": 10, "disagree": 0}, "mean_difference": -2.6, "mean_absolute_difference_as_percent_of_the_mean_size": 13.6, "mean_absolute_difference_in_changes_between_members_as_percent_of_their_mean_size": 24.1}, "PBEsol against r²SCAN+rVV10": {"on_each_member's_sign": {"agree": 5, "disagree": 0}, "on_each_pair's_order": {"agree": 9, "disagree": 1}, "mean_difference": -3.56, "mean_absolute_difference_as_percent_of_the_mean_size": 19.1, "mean_absolute_difference_in_changes_between_members_as_percent_of_their_mean_size": 29.6}, "LDA against r²SCAN+rVV10": {"on_each_member's_sign": {"agree": 5, "disagree": 0}, "on_each_pair's_order": {"agree": 10, "disagree": 0}, "mean_difference": -3.08, "mean_absolute_difference_as_percent_of_the_mean_size": 15.4, "mean_absolute_difference_in_changes_between_members_as_percent_of_their_mean_size": 18.2}, "HSE06 against r²SCAN+rVV10": {"on_each_member's_sign": {"agree": 5, "disagree": 0}, "on_each_pair's_order": {"agree": 9, "disagree": 0, "too_close_to_tell": 1}, "mean_difference": -2.88, "mean_absolute_difference_as_percent_of_the_mean_size": 20.7, "mean_absolute_difference_in_changes_between_members_as_percent_of_their_mean_size": 34.8}}}, {"quantity": "the wurtzite phase's C33, in GPa", "methods_and_checks": ["DFT, for one domain at 0 K, from structures that the learned potential PET-MAD proposed. Each functional has its own relaxations. Against measurements, the stiffness of stress-free cells in r²SCAN+rVV10 had errors of −19 to +14% (5 values) in ZnO and its alloys."], "members": [{"member": "n = 0 (Zn48O48)", "r²SCAN+rVV10": 223.0, "r²SCAN": 221.0, "PBEsol": 217.0, "LDA": 239.0, "HSE06": 219.0}, {"member": "n = 2 (Zn44Li2Sc2O48)", "r²SCAN+rVV10": 199.0, "r²SCAN": 199.0, "PBEsol": 196.0, "LDA": 215.0, "HSE06": 198.0}, {"member": "n = 4 (Zn40Li4Sc4O48)", "r²SCAN+rVV10": 154.0, "r²SCAN": 156.0, "PBEsol": 155.0, "LDA": 167.0, "HSE06": 159.0}, {"member": "n = 8 (Zn32Li8Sc8O48)", "r²SCAN+rVV10": 129.0, "r²SCAN": 123.0, "PBEsol": 117.0, "LDA": 137.0, "HSE06": 109.0}, {"member": "n = 12 (Zn24Li12Sc12O48)", "r²SCAN+rVV10": 86.0, "r²SCAN": 101.0, "PBEsol": 100.0, "LDA": 106.0, "HSE06": 100.0}], "agreement": {"margin": 1.5, "all methods": {"on_each_member's_sign": {"agree": 5, "disagree": 0}, "on_each_pair's_order": {"agree": 10, "disagree": 0}}, "r²SCAN against r²SCAN+rVV10": {"on_each_member's_sign": {"agree": 5, "disagree": 0}, "on_each_pair's_order": {"agree": 10, "disagree": 0}, "mean_difference": 1.8, "mean_absolute_difference_as_percent_of_the_mean_size": 3.2, "mean_absolute_difference_in_changes_between_members_as_percent_of_their_mean_size": 13.4}, "PBEsol against r²SCAN+rVV10": {"on_each_member's_sign": {"agree": 5, "disagree": 0}, "on_each_pair's_order": {"agree": 10, "disagree": 0}, "mean_difference": -1.2, "mean_absolute_difference_as_percent_of_the_mean_size": 4.6, "mean_absolute_difference_in_changes_between_members_as_percent_of_their_mean_size": 17.2}, "LDA against r²SCAN+rVV10": {"on_each_member's_sign": {"agree": 5, "disagree": 0}, "on_each_pair's_order": {"agree": 10, "disagree": 0}, "mean_difference": 14.6, "mean_absolute_difference_as_percent_of_the_mean_size": 9.2, "mean_absolute_difference_in_changes_between_members_as_percent_of_their_mean_size": 7.8}, "HSE06 against r²SCAN+rVV10": {"on_each_member's_sign": {"agree": 5, "disagree": 0}, "on_each_pair's_order": {"agree": 10, "disagree": 0}, "mean_difference": -1.2, "mean_absolute_difference_as_percent_of_the_mean_size": 5.6, "mean_absolute_difference_in_changes_between_members_as_percent_of_their_mean_size": 22.4}}}]}